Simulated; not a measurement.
{"formula": "TaMnFeGe", "space_group": "F-43m", "property": "lattice thermal conductivity", "of": {"temperature_K": 600}, "method": {"name": "the phonons' Boltzmann equation with three-phonon, four-phonon and isotope scattering, and wave-like tunnelling between branches, on forces from r²SCAN", "program": "The DFT code, phono3py 4.13 and FourPhonon 1.3, with our own scripts for the force constants", "known_error": "In our test of r²SCAN near 300 K on 44 crystals that are bonded in three dimensions, it lay typically 13% above single crystals' measured values and 50% above polycrystals', and one in ten was off by a factor of 2."}, "notes": ["The conductivity is a mean over directions, for the perfect lattice as it is at 0 K, whether or not that survives to this temperature.", "The force constants were fitted to the forces in 84 randomly displaced supercells, with Born charges found by perturbation theory with r²SCAN.", "The strongest bonds set the cubic forces' share, which says little of a loosely held atom.", "The carriers' medians are weighted by the heat that each mode carries, and that of the free path needn't be the product of the other two. These medians follow whichever modes still carry the heat, so more scattering can raise them.", "Branches are counted from the lowest at each wavevector.", "The phonons' mesh has 3,375 wavevectors, and a listed mode's share of the heat is that of all its equivalent wavevectors together. The modes nearest Γ also stand for the longer waves that the mesh misses, so their shares, and those of the lowest frequencies, depend on the mesh.", "Tunnelling between branches is in the conductivity, and is left out of the shares of the heat and of the medians.", "The grains' walls are taken to scatter every phonon.", "The crystal is taken as perfectly ordered, and any mixing of its elements on one kind of site, as in a solid solution, would usually lower the conductivity, and greatly if their masses differ widely.", "Wavevectors q are in the reciprocal axes of the conventional cell.", "The values leave out spin–orbit coupling.", "The remaining notes are on the crystal's structure and ground state.", "r²SCAN puts the magnetic metals Cr, Fe and Co too low in energy beside many of their compounds, so one that has been made can seem unstable, most of all where that element is among its competing phases.", "In an intermetallic compound, boride, carbide or silicide of a transition metal, the gap in r²SCAN can be too wide as well as too narrow."], "values": {"conductivity_W_per_m_K": 10, "isotopically_pure_conductivity_W_per_m_K": 11, "conductivity_in_100_nm_grains_W_per_m_K": 7.5, "frequency_below_which_heat_is_carried_in_100_nm_grains_cm-1": {"50%": 116, "90%": 242}, "percent_of_heat_by_the_lowest_three_branches_in_100_nm_grains": 72, "lattice_thermal_diffusivity_mm2_per_s": 3.2, "isochoric_heat_capacity_MJ_per_m3_K": 3.19, "heat_carriers": {"median_free_path_nm": 22, "median_speed_km_per_s": 2.9, "median_lifetime_ps": 7.0, "percent_of_heat_capacity_that_carries_half_the_heat": 2.3}, "frequency_below_which_heat_is_carried_cm-1": {"50%": 103, "90%": 232}, "percent_of_heat_by_frequency_cm-1": {"0 to 50": 19, "50 to 100": 30, "100 to 150": 27, "150 to 200": 5, "200 to 250": 13, "250 to 300": 5, "over 300": 1}, "percent_of_heat_by_branch": {"1": 26, "2": 22, "3": 30, "4": 1, "5": 6, "6": 4, "7 to 12": 11}, "modes_that_carry_the_most_heat": [{"branch": 3, "at": "q = (1/15, 1/15, 1/15)", "equivalent_wavevectors": 8, "frequency_cm-1": 39, "speed_km_per_s": 5.9, "lifetime_ps": 31, "percent_of_heat": 3.8}, {"branch": 3, "at": "q = (1/5, 1/15, 1/15)", "equivalent_wavevectors": 24, "frequency_cm-1": 75, "speed_km_per_s": 5.7, "lifetime_ps": 15, "percent_of_heat": 3.6}, {"branch": 3, "at": "q = (2/15, 0, 0)", "equivalent_wavevectors": 6, "frequency_cm-1": 46, "speed_km_per_s": 6.0, "lifetime_ps": 40, "percent_of_heat": 3.5}, {"branch": 2, "at": "q = (1/15, 1/15, 1/15)", "equivalent_wavevectors": 8, "frequency_cm-1": 22, "speed_km_per_s": 3.4, "lifetime_ps": 67, "percent_of_heat": 2.6}, {"branch": 1, "at": "q = (1/15, 1/15, 1/15)", "equivalent_wavevectors": 8, "frequency_cm-1": 22, "speed_km_per_s": 3.4, "lifetime_ps": 67, "percent_of_heat": 2.6}, {"branch": 3, "at": "q = (2/15, 2/15, 0)", "equivalent_wavevectors": 12, "frequency_cm-1": 64, "speed_km_per_s": 5.8, "lifetime_ps": 18, "percent_of_heat": 2.4}, {"branch": 3, "at": "q = (1/3, 1/5, 1/15)", "equivalent_wavevectors": 48, "frequency_cm-1": 126, "speed_km_per_s": 4.5, "lifetime_ps": 7.1, "percent_of_heat": 1.9}, {"branch": 3, "at": "q = (1/3, 1/15, 1/15)", "equivalent_wavevectors": 24, "frequency_cm-1": 113, "speed_km_per_s": 5.0, "lifetime_ps": 11, "percent_of_heat": 1.8}], "heat_capacity_weighted_anharmonic_linewidth_percent_of_frequency": 0.79, "cubic_forces_at_classical_thermal_displacements_percent_of_harmonic": 14, "four_phonon_percent_of_heat_carrying_phonons_scattering": 7, "tunnelling_percent_of_conductivity": 1}, "structure": {"cell": {"a": 5.872}, "sites": [["Ta", "4a", 0, 0, 0], ["Mn", "4c", 0.25, 0.25, 0.25], ["Fe", "4d", 0.75, 0.75, 0.75], ["Ge", "4b", 0.5, 0.5, 0.5]], "relaxed_in": "r²SCAN", "starting_structure": "a calculated one from the Open Quantum Materials Database"}, "ground_state": {"method": "r²SCAN", "program": "dft", "energy_above_hull_meV_per_atom": 171, "magnetic_order": "none"}, "notes_on_the_results": {"notes": ["The conductivity would be 9% higher without four-phonon scattering, and 2% lower in the relaxation-time approximation.", "Our own correction for the longest sound waves, which phono3py's mesh samples poorly, gives 8% of the conductivity.", "By the fitted force constants, the lowest optical mode at Γ is 193 cm⁻¹, with 45% of its kinetic energy on Ta and 44% on Ge; and the lowest mode of the waves that double the cell, at L, is 124 cm⁻¹, moving the atoms mostly across the wavevector, with 86% of its kinetic energy on Ta. A mode can be low because its atoms are heavy, so these shares needn't show which atom is held most loosely.", "A separate calculation of its harmonic spectrum, by frozen waves, found no imaginary mode at its own wavevectors."]}, "run_times": {"this_property": ["Drawing of randomly displaced supercells: 1 s on 4 vCPUs (AMD EPYC).", "r²SCAN single point, 84 runs: from 8 s (20 atoms, 16 k-points) to 37 s (32 atoms, 18 k-points) on 4 vCPUs (AMD EPYC), summing to 26 min.", "r²SCAN single point, 4 runs (32 atoms): from 20 s (36 k-points) to 29 s (48 k-points) on 16 vCPUs (AMD EPYC), summing to 97 s.", "r²SCAN DFPT permittivity and Born charges with their ground state (4 atoms, 9×9×9 k-mesh, further k-points of its own for the field's response): 18 s on 4 vCPUs (AMD EPYC).", "phono3py and FourPhonon, phonon Boltzmann transport with three-phonon scattering and randomly sampled four-phonon processes, after a fit of force constants to given forces (4 atoms, 3,375 three-phonon q-points): 98 s on 16 vCPUs (AMD EPYC).", "Together these used 2.6 vCPU-hours."]}}